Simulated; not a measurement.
{"formula": "Rb2Ni(H2P2O7)2·2H2O", "space_group": "P-1", "property": "band gap and magnetic moments under pressure", "method": {"name": "r²SCAN+U (U = 2.4 eV on Ni), from cells of slightly less and more volume with the shape and atoms relaxed, at 0 K", "program": "dft", "known_error": "In our tests of r²SCAN on nine mostly stiff crystals without moments, the gap's dE/d ln V was on average 1.0 eV from the measured one and its dE/dP 7 meV per GPa, though a soft crystal's error per GPa can be many times that, and those tests say nothing of a magnet's slopes."}, "notes": ["The remaining notes are on the crystal's structure and ground state.", "In our tests on oxides of divalent Mn or Ni, the gap in r²SCAN with a U was mostly too narrow, by up to 1.8 eV.", "r²SCAN+U can choose the wrong magnetic order, or give one to a crystal that really has none."], "caution": "Some of these results are doubtful; see the notes after them.", "structure": {"cell": {"a": 6.935, "b": 7.334, "c": 7.705, "alpha": 81.6, "beta": 70.6, "gamma": 85.56}, "sites": [["Rb", "2i", 0.4041, 0.7805, 0.2071], ["Ni", "1a", 0, 0, 0], ["H", "2i", 0.1159, 0.3198, 0.7957], ["H", "2i", 0.1184, 0.1838, 0.6535], ["H", "2i", 0.2363, 0.466, 0.0452], ["H", "2i", 0.4202, 0.233, 0.4196], ["P", "2i", 0.1517, 0.2326, 0.2604], ["P", "2i", 0.2635, 0.6974, 0.7443], ["O", "2i", 0.0513, 0.2115, 0.7808], ["O", "2i", 0.0899, 0.7332, 0.6444], ["O", "2i", 0.1878, 0.1151, 0.1075], ["O", "2i", 0.2301, 0.155, 0.4166], ["O", "2i", 0.2447, 0.4267, 0.1758], ["O", "2i", 0.2379, 0.504, 0.8464], ["O", "2i", 0.2548, 0.8481, 0.8595], ["O", "2i", 0.4566, 0.7088, 0.5675]], "relaxed_in": "r²SCAN+U (U = 2.4 eV on Ni)", "starting_structure": "a calculated one from the Materials Project"}, "values": {"gap_slope_with_pressure_meV_per_GPa": null, "gap_slope_with_log_volume_eV": null, "least_direct_gap_slope_with_log_volume_eV": -0.79, "log_moment_slope_with_log_volume": -0.02, "hydrostatic_bulk_modulus_GPa": 22.9}, "ground_state": {"method": "r²SCAN+U", "program": "dft", "energy_above_hull_meV_per_atom": 0, "band_gap_eV": 5.1, "magnetic_order": "ferromagnetic", "kind_of_order_is_decided_in_this_method": false}, "notes_on_the_results": {"notes": ["With 2% less and more volume (steps of 0.02 in ln V), and the shape and atoms relaxed, in the same magnetic order, the pressure changes by +0.48 and −0.44 GPa, which is a bulk modulus of 22.9 GPa. Each 1% of volume changes a by 0.25%, b by 0.38% and c by 0.16%, and the angles too.", "The r²SCAN+U gap changes by −2 meV when squeezed and by −21 meV when stretched. Those make no single slope. The squeezed side alone gives a dE/d ln V of 0.12 eV and the stretched side −1.06, and neither counts as a result.", "The least direct gap changes by +15 meV when squeezed and by −16 meV when stretched, so its dE/d ln V is −0.79 eV and its dE/dP is 34.6 meV per GPa.", "The integral of the spin density's size, which is 0.07 μB per atom, changes by +0.03% when squeezed and by −0.03% when stretched, so d ln m/d ln V is −0.02. The net moment doesn't change.", "A slope of under 1 eV in the volume is within the method's error, so even its sign is unsure.", "The remaining notes are on the crystal's structure and ground state.", "The magnetic order is undecided, since the lowest states are too close to rank with confidence.", "The gap depends on the order: in r²SCAN+U and on the same k-points, another state, with opposed spins and no net moment, has a gap that is 0.05 eV wider."]}, "run_times": {"this_property": ["r²SCAN+U relaxation in a fixed cell, 11 runs (31 atoms, 120 k-points, spin-polarised): from 57 s (2 steps) to 2.8 min (9 steps) on 16 vCPUs (AMD EPYC), summing to 22 min.", "r²SCAN+U single point with band energies, 3 runs (31 atoms, 120 k-points, bands at 68 k-points, spin-polarised): 43 to 58 s each on 16 vCPUs (AMD EPYC), summing to 2.5 min.", "Together these used 6.6 vCPU-hours."]}}